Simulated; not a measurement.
{"formula": "LaYNiRh", "space_group": "Amm2", "property": "plasma frequency and Fermi velocity", "method": {"name": "r²SCAN", "program": "The DFT code and BoltzTraP2 26.3.1", "known_error": "In our tests on 28 metals, its plasma frequencies missed the measured ones by 13% in the median and were mostly too high, most of all in the magnets Fe and FeSn, at 1.7 and 2.6 times the measured."}, "notes": ["BoltzTraP2 interpolated the bands from 396 irreducible k-points. The sums over the Fermi surface are at 300 K, without spin–orbit coupling. The plasma frequency is Drude's, unscreened. All electrons are taken to have one mean free path λ, which isn't calculated. Correlations that make electrons heavier are left out."], "structure": {"cell": {"a": 4.186, "b": 3.876, "c": 10.769}, "sites": [["La", "2a", 0, 0, 0], ["Y", "2b", 0.5, 0, 0.2783], ["Ni", "2b", 0.5, 0, 0.5667], ["Rh", "2a", 0, 0, 0.7264]], "relaxed_in": "r²SCAN", "starting_structure": "a calculated one from the Alexandria database"}, "values": {"plasma_frequency_eV": 4.05, "rms_fermi_velocity_1e5_m_per_s": 4.92, "resistivity_times_mean_free_path_1e-16_ohm_m2": 15.2, "lowest_plasma_frequency_eV": 3.69, "highest_plasma_frequency_eV": 4.31, "resistivity_times_mean_free_path_along_best_axis_1e-16_ohm_m2": 13.9, "resistivity_times_mean_free_path_along_worst_axis_1e-16_ohm_m2": 18.6}, "ground_state": {"method": "r²SCAN", "program": "dft", "energy_above_hull_meV_per_atom": 41, "magnetic_order": "none"}, "notes_on_the_results": {"notes": ["The plasma frequency is 4.31 eV along a, 4.12 along b and 3.69 along c, with a root mean square of 4.05. On their own k-mesh, these sums have 0.57 states per eV and atom at the Fermi level.", "The resistivity times λ is 13.9 × 10⁻¹⁶ Ω m² along b, 14.0 along a and 18.6 along c, with a harmonic mean of 15.2."]}, "run_times": {"this_property": ["r²SCAN single point with band energies, 3 runs (4 atoms, 480 k-points): from 21 s (bands at 396 k-points) to 22 s (bands at 320 k-points) on 4 vCPUs (AMD EPYC), summing to 65 s.", "BoltzTraP2, band interpolation and Boltzmann transport, 2 runs (4 atoms, 4 bands): 3 s (156 irreducible k-points) and 3 s (396 irreducible k-points) on 4 vCPUs (AMD EPYC).", "Together these used 4.7 vCPU-minutes."]}}